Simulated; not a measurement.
{"material": "BaAu2Sb2", "space_group": "P2_1/m (11)", "method": "Plane-wave PAW DFT in our DFT code, on a perfect, fully ordered crystal, which may really be disordered, or stable only at another pressure or temperature. The main method, r²SCAN, relaxed it at 0 K within its space group, and searched its primitive cell for a lower electronic or magnetic state. Its Fermi surface is in r²SCAN, PBEsol, LAK (the meta-GGA of Lebeda, Aschebrock and Kümmel), HSE06 and r²SCAN with spin–orbit coupling, all from that structure and any moments, with no further search. Spin–orbit coupling is left out unless it's named. The interpolated bands were cut into sheets at a row of energies, for a thermal mean at 295 K, and Chambers's formula was summed over the electrons' semiclassical orbits on them, without magnetic breakdown. Except in any section on phonons, the scattering isn't calculated. Every state is assumed to have either the same mean free path λ or the same relaxation time, whose size then cancels from the weak-field Hall coefficient.", "definitions": "The Hall tensor R is that of E = (R B) × J, and is negative for electrons. Its mean is a third of its trace. The Hall density is 1/|eR|, from that mean, and counts the carriers only for a single round pocket. ρλ is the resistivity times an equal path, and its mean is that of the mean conductivity. The Hall mobility is the size of the mean R over the mean resistivity, so in an anisotropic metal it mixes directions. It's left out where the anisotropy is extreme, or puts it above the mobility for every choice of axes. The ballistic conductance is per area of the named plane. x lies along a, y in the plane of a and b, and z at right angles to both.", "tests": "Our tests, as shares of a Hall tensor's largest component (or of 0.5e-10 m³/C, if that is more), for assumed scattering: in the main method, finer meshes and sheets moved about 4,000 metals' tensors at 0 K by a median 0.3%, about one in 100 by over 10%, and the worst by 56%. Our own sum over the triangles stands in for the orbits where the usual sheets failed, where ρλ differs over tenfold between directions, or where the tensors at 0 and 295 K lie very far apart. In PBEsol, VASP with BoltzTraP2 repeated 131 cells of up to 8 atoms within a median 2.5% for equal paths and 5% for equal times, though a tenth were over about 20% off, and the worst 73%. The finer settings moved the mean transverse magnetoresistance at 100 T nm by a median 0.3% of itself and up to 20%, where it's over 0.001%. HSE06's k-mesh is twice as coarse as the others', and neither it nor the phonons' meshes were tested.", "lab_check": "Our Hall coefficients missed their lab check, which was fixed beforehand for equal paths. In 15 nonmagnetic compounds at room temperature, two of them silicides and none an aluminide, the main method's differed from the measured ones by a median 59%, with one sign wrong, and 5 of 14 elements' signs were wrong too. For equal times the compounds' differed by 57%, with no sign wrong. With the phonons' own scattering they differed by 39%, with no sign wrong, in the 14 that gave a value. Most of the measurements are of films or were read off figures, and three doubtful ones were left out. Other studies of three of our worst misses, which we looked for only afterwards, differ from those used by up to tenfold and lie nearer to ours, so these figures may overstate our errors up to twofold.", "doubts": ["Dispersion may matter to its structure, and was left out, so any weakly bound layers or chains may lie too far apart.", "Some of these results are doubtful; see the notes after them."], "with_the_phonons'_scattering": "Its phonons weren't calculated, so its stability is unchecked too.", "Hall_coefficient_at_295_K_for_assumed_scattering_1e-10_m3_C": {"r²SCAN": {"equal_mean_free_paths": {"xx": 5.9, "xz": 0.737, "yy": 2.22, "zx": 0.278, "zz": 2.15, "mean": 3.42}, "equal_relaxation_times": {"xx": 10.1, "xz": 1.64, "yy": 3.03, "zx": 0.455, "zz": 2.94, "mean": 5.34}}, "PBEsol": {"equal_mean_free_paths": {"xx": 4.51, "xz": 0.69, "yy": 0.854, "zx": 0.3, "zz": 2.03, "mean": 2.47}, "equal_relaxation_times": {"xx": 7.8, "xz": 1.63, "yy": 1.52, "zx": 0.509, "zz": 2.68, "mean": 4.0}}, "LAK": {"equal_mean_free_paths": {"xx": 5.88, "xz": 0.717, "yy": 2.12, "zx": 0.264, "zz": 1.89, "mean": 3.3}, "equal_relaxation_times": {"xx": 10.3, "xz": 1.52, "yy": 3.67, "zx": 0.406, "zz": 2.79, "mean": 5.58}}, "HSE06": {"equal_mean_free_paths": {"xx": 6.03, "xz": 1.48, "yy": 3.5, "zx": 0.486, "zz": 1.95, "mean": 3.83}, "equal_relaxation_times": {"xx": 9.38, "xz": 1.97, "yy": 3.78, "zx": 0.475, "zz": 2.67, "mean": 5.28}}, "r²SCAN with spin–orbit coupling": {"equal_mean_free_paths": {"xx": 0.504, "xz": 2.17, "yy": -0.33, "zx": 0.675, "zz": 2.29, "mean": 0.823}, "equal_relaxation_times": {"xx": 3.77, "xz": 2.38, "yy": -0.062, "zx": 0.568, "zz": 2.95, "mean": 2.22}}}, "its_mean_for_equal_paths": {"sign": "All 5 methods with a value have it positive, though they share that assumption.", "range_across_methods_1e-10_m3_C": 3.01, "as_percent_of_their_mean_size": 110.0}, "from_that_mean": {"r²SCAN": {"sign": "as of holes", "Hall_density_1e22_per_cm3": 1.82, "Hall_density_per_atom": 0.487, "Hall_mobility_for_each_nm_of_path_cm2_V_s": 1.45}, "PBEsol": {"sign": "as of holes", "Hall_density_1e22_per_cm3": 2.53, "Hall_density_per_atom": 0.677, "Hall_mobility_for_each_nm_of_path_cm2_V_s": 1.05}, "LAK": {"sign": "as of holes", "Hall_density_1e22_per_cm3": 1.89, "Hall_density_per_atom": 0.506, "Hall_mobility_for_each_nm_of_path_cm2_V_s": 1.4}, "HSE06": {"sign": "as of holes", "Hall_density_1e22_per_cm3": 1.63, "Hall_density_per_atom": 0.436, "Hall_mobility_for_each_nm_of_path_cm2_V_s": 1.63}, "r²SCAN with spin–orbit coupling": {"sign": "as of holes", "Hall_density_1e22_per_cm3": 7.59, "Hall_density_per_atom": 2.03, "Hall_mobility_for_each_nm_of_path_cm2_V_s": 0.322}}, "by_band_in_r²SCAN_for_equal_paths": {"about": "The bands near the Fermi level, upwards in energy, but for those with next to no part. Two that a screw axis sticks together on a face of the zone count as one.", "bands": [{"percent_of_the_conductivity": 2.5, "part_of_the_mean_Hall_coefficient_1e-10_m3_C": 1.13}, {"percent_of_the_conductivity": 37.5, "part_of_the_mean_Hall_coefficient_1e-10_m3_C": 4.82}, {"percent_of_the_conductivity": 60.0, "part_of_the_mean_Hall_coefficient_1e-10_m3_C": -2.52}]}, "magnetoresistance": {"about": "The rise of the resistivity in a field, in % and to no finer than 0.001, for equal paths. It depends only on the field times the path. A mean is over fields and currents along x, y and z. These values have no lab check.", "transverse_mean": {"r²SCAN": {"100 T nm": 3.4, "1000 T nm": 79.0}, "PBEsol": {"100 T nm": 3.4, "1000 T nm": 76.0}, "LAK": {"100 T nm": 3.4, "1000 T nm": 80.0}, "HSE06": {"100 T nm": 3.1, "1000 T nm": 78.0}, "r²SCAN with spin–orbit coupling": {"100 T nm": 2.7, "1000 T nm": 71.0}}, "longitudinal_mean": {"r²SCAN": {"100 T nm": 1.3, "1000 T nm": 24.0}, "PBEsol": {"100 T nm": 1.5, "1000 T nm": 26.0}, "LAK": {"100 T nm": 1.3, "1000 T nm": 24.0}, "HSE06": {"100 T nm": 1.1, "1000 T nm": 24.0}, "r²SCAN with spin–orbit coupling": {"100 T nm": 1.1, "1000 T nm": 22.0}}, "in_r²SCAN_at_100_T_nm": {"field along x": {"current along x": 1.0, "current along y": 1.5, "current along z": 7.6}, "field along y": {"current along x": 1.4, "current along y": 0.62, "current along z": 5.9}, "field along z": {"current along x": 2.1, "current along y": 1.7, "current along z": 2.3}}}, "Fermi_surface": {"r²SCAN": {"rho_lambda_1e-16_ohm_m2": {"xx": 19.2, "xz": 0.0121, "yy": 18.2, "zx": 0.0121, "zz": 50.5, "mean": 23.6}, "mean_speed_1e5_m_s": 7.3, "ballistic_conductance_1e15_S_m2": {"(001)": 0.182, "(100)": 0.375, "(010)": 0.388, "(110)": 0.344, "(101)": 0.357, "(011)": 0.367, "(111)": 0.334}}, "PBEsol": {"rho_lambda_1e-16_ohm_m2": {"xx": 19.5, "xz": -0.0401, "yy": 18.3, "zx": -0.0401, "zz": 45.1, "mean": 23.4}, "mean_speed_1e5_m_s": 6.88, "ballistic_conductance_1e15_S_m2": {"(001)": 0.197, "(100)": 0.372, "(010)": 0.386, "(110)": 0.344, "(101)": 0.356, "(011)": 0.367, "(111)": 0.335}}, "LAK": {"rho_lambda_1e-16_ohm_m2": {"xx": 18.8, "xz": 0.00135, "yy": 18.3, "zx": 0.00135, "zz": 51.0, "mean": 23.5}, "mean_speed_1e5_m_s": 7.43, "ballistic_conductance_1e15_S_m2": {"(001)": 0.18, "(100)": 0.38, "(010)": 0.388, "(110)": 0.346, "(101)": 0.362, "(011)": 0.367, "(111)": 0.336}}, "HSE06": {"rho_lambda_1e-16_ohm_m2": {"xx": 19.2, "xz": 0.673, "yy": 17.7, "zx": 0.673, "zz": 52.7, "mean": 23.5}, "mean_speed_1e5_m_s": 8.28, "ballistic_conductance_1e15_S_m2": {"(001)": 0.176, "(100)": 0.375, "(010)": 0.397, "(110)": 0.347, "(101)": 0.355, "(011)": 0.375, "(111)": 0.336}}, "r²SCAN with spin–orbit coupling": {"rho_lambda_1e-16_ohm_m2": {"xx": 20.2, "xz": -0.819, "yy": 19.2, "zx": -0.819, "zz": 63.0, "mean": 25.5}, "mean_speed_1e5_m_s": 6.8, "ballistic_conductance_1e15_S_m2": {"(001)": 0.156, "(100)": 0.354, "(010)": 0.367, "(110)": 0.322, "(101)": 0.335, "(011)": 0.344, "(111)": 0.313}}}, "at_0_K": {"Hall_coefficient_1e-10_m3_C": {"r²SCAN": {"equal_mean_free_paths": {"xx": 6.07, "xz": 1.02, "yy": 3.77, "zx": 0.414, "zz": 2.44, "mean": 4.09}, "equal_relaxation_times": {"xx": 10.3, "xz": 1.82, "yy": 3.39, "zx": 0.542, "zz": 3.06, "mean": 5.59}}}, "largest_change_of_a_component_with_finer_meshes_and_sheets_in_r²SCAN": {"equal_mean_free_paths": {"1e-10_m3_C": 0.019, "percent_of_the_largest_component": 0.3}, "equal_relaxation_times": {"1e-10_m3_C": 0.016, "percent_of_the_largest_component": 0.2}}}, "copper_calculated_likewise": {"Hall_coefficient_at_295_K_1e-10_m3_C": {"with_the_phonons'_scattering": {"r²SCAN": -0.399, "PBEsol": -0.389, "RPBE": -0.477}, "equal_mean_free_paths": {"r²SCAN": -0.357, "PBEsol": -0.358, "LAK": -0.35, "HSE06": -0.375}, "equal_relaxation_times": {"r²SCAN": -0.452, "PBEsol": -0.453, "LAK": -0.444, "HSE06": -0.472}}, "transverse_magnetoresistance_at_100_T_nm_percent": {"r²SCAN": 0.027, "PBEsol": 0.027, "LAK": 0.027, "HSE06": 0.028}}, "structure_in_r²SCAN": {"conventional_cell": {"lengths_A": [4.9748, 4.8583, 11.0702], "angles_deg": [90.0, 91.06, 90.0]}, "primitive_vectors_A": [[4.9748, 0.0, 0.0], [0.0, 4.8583, 0.0], [-0.2049, 0.0, 11.0683]], "fractional_sites": [["Ba", 0.2389, 0.25, 0.2435], ["Ba", 0.7611, 0.75, 0.7565], ["Au", 0.2489, 0.25, 0.6302], ["Au", 0.7511, 0.75, 0.3698], ["Au", 0.8083, 0.25, 0.0013], ["Au", 0.1917, 0.75, 0.9987], ["Sb", 0.302, 0.25, 0.8762], ["Sb", 0.698, 0.75, 0.1238], ["Sb", 0.7478, 0.25, 0.5011], ["Sb", 0.2522, 0.75, 0.4989]]}, "notes_on_the_results": {"doubts": ["In r²SCAN its ρλ differs 2.8-fold between directions, so a polycrystal's Hall coefficient can lie far from this mean."]}, "run_times": ["r²SCAN relaxation of the crystal, with a search for lower electronic states, in our DFT code (10 atoms): 166 s on 32 vCPUs (AMD EPYC).", "r²SCAN Fermi sheets at 295 K, with their orbits in a magnetic field, in our DFT code (10 atoms): 485 s on 16 vCPUs (Intel Xeon).", "r²SCAN Fermi sheets at 0 K, with their orbits in a magnetic field, in our DFT code, 2 runs (10 atoms): 41 to 251 s each on 16 vCPUs (AMD EPYC, Intel Xeon).", "PBEsol Fermi sheets at 295 K, with their orbits in a magnetic field, in our DFT code (10 atoms): 448 s on 16 vCPUs (Intel Xeon).", "LAK Fermi sheets at 295 K, with their orbits in a magnetic field, in our DFT code (10 atoms): 235 s on 16 vCPUs (Intel Xeon).", "HSE06 Fermi sheets at 295 K, with their orbits in a magnetic field, in our DFT code (10 atoms): 238 s on 16 vCPUs (AMD EPYC).", "r²SCAN with spin–orbit coupling Fermi sheets at 295 K, with their orbits in a magnetic field, in our DFT code (10 atoms): 337 s on 16 vCPUs (Intel Xeon)."]}